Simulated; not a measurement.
{"formula": "Bi12CoO20", "space_group": "I23", "property": "relaxed structure and formation energy", "method": {"name": "r²SCAN+U (U = 2.3 eV on Co)", "program": "dft", "known_error": "On oxides and halides with a U in our tests, it missed measured formation enthalpies by 0.03 eV per atom and volumes by 1% on average. Its competing phases and elements may have used any of our builds. Put on one zero, their energies agreed within 0.13 meV per atom in nine of ten, but about one magnetic run in fifty ended in another state."}, "notes": ["A learned potential took the relaxation's first steps, and DFT finished it. No distortion of lower symmetry was looked for, except any that an order of spins or orbitals brings, so the crystal may be unstable against one.", "The values with spin–orbit coupling rest on a further run, with no atom moved and the spins started along c. All the others leave it out. In our tests on four compounds of Pb, formation energies lay 0.12 eV per atom below measured enthalpies on average without the coupling, and 0.03 below with it.", "The hull is built from a list of measured and predicted phases of these elements, in the same method. Most of those were relaxed by a learned potential and then loosely by DFT, which in a few left the potential's cell as it was.", "The energies of the metals with a U, and of O₂, F₂ and Cl₂, each have a shift that is fitted to measured formation enthalpies.", "A label such as O1 counts that element's sites, in the structure's order.", "The formation energy is relative to rhombohedral Bi, Co's fitted energy and O₂'s fitted energy.", "Our list of phases has no other structure of this formula, so none was compared.", "The relaxed crystal is itself among the listed phases, one from the Materials Project.", "In our tests on oxides, the gap in r²SCAN with a U missed measured ones by 0.5 eV on average, and was about as often too wide as too narrow.", "r²SCAN+U can choose the wrong magnetic order, or give one to a crystal that really has none."], "caution": "Some of these results are doubtful; see the notes after them.", "values": {"formation_energy_eV_per_atom": -1.336, "energy_above_hull_meV_per_atom": 14, "band_gap_eV": 1.48, "gap_is_direct": true, "least_direct_gap_eV": 1.48, "density_g_per_cm3": 9.06, "volume_Å3_per_atom": 16.03, "magnetic_order": "ferromagnetic", "kind_of_order_is_decided_in_this_method": false, "net_moment_μB_per_formula_unit": 5.0, "formation_energy_with_spin_orbit_eV_per_atom": -1.181, "band_gap_with_spin_orbit_eV": 1.48, "dimensions_of_bonding": 3, "is_polar": false, "nearest_neighbours_Å": {"Co–O": 1.8, "Bi–O": 2.08}, "neighbours": {"Bi": "5 O (3 at 2.08 to 2.22 and 2 at 2.60 to 2.62 Å) [1 more O at 3.11 Å]", "Co": "4 O at 1.80 Å [CoO₄ tetrahedron]", "O1": "1 Co at 1.80 Å and 3 Bi at 2.62 Å", "O2": "3 Bi at 2.22 Å", "O3": "3 Bi (1 at 2.08, 1 at 2.22 and 1 at 2.60 Å, the nearest two 120° apart)"}, "shortest_distances_of_other_pairs_Å": {"Bi–Bi": 3.61, "Bi–Co": 3.71}, "lowest_mixture_of_other_formulas": [{"formula": "Bi2O3", "space_group": "P2_1/c", "share_of_atoms": 0.707, "formation_energy_eV_per_atom": -1.373, "structure_is_from": "the Materials Project"}, {"formula": "Bi4O7", "space_group": "P-1", "share_of_atoms": 0.222, "formation_energy_eV_per_atom": -1.291, "structure_is_from": "the Materials Project"}, {"formula": "Co3O4", "space_group": "Fd-3m", "share_of_atoms": 0.071, "formation_energy_eV_per_atom": -1.309, "structure_is_from": "the Materials Project"}], "energy_above_that_mixture_meV_per_atom": 14}, "structure": {"cell": {"a": 10.189}, "sites": [["Bi", "24f", 0.0164, 0.1765, 0.6817], ["Co", "2a", 0, 0, 0], ["O", "8c", 0.1023, 0.1023, 0.1023], ["O", "8c", 0.3043, 0.3043, 0.3043], ["O", "24f", 0.012, 0.3671, 0.2519]], "relaxed_in": "r²SCAN+U (U = 2.3 eV on Co)", "before_relaxation": {"source": "a calculated one from the Materials Project", "space_group": "I23", "cell": {"a": 10.146}, "sites": [["Bi", "24f", 0.015, 0.1761, 0.6813], ["Co", "2a", 0, 0, 0], ["O", "8c", 0.1028, 0.1028, 0.1028], ["O", "8c", 0.3034, 0.3034, 0.3034], ["O", "24f", 0.0113, 0.3683, 0.2475]]}}, "notes_on_the_results": {"notes": ["Through its 5 O, Bi shares an edge with 1 Bi, and corners with 8 Bi (Bi–O–Bi 106 to 120°) and 1 Co. Through its 4 O, Co shares corners with 12 Bi.", "The magnetic order is undecided, since the lowest states are too close to rank with confidence. The spins lie 8.8 Å or more apart and hardly couple, so they would be paramagnetic at all but the lowest temperatures.", "The gap depends on the order: in r²SCAN+U and on the same k-points, another state, with opposed spins and no net moment, has a gap that is 0.12 eV wider.", "Occupations of the d shells' natural orbitals, out of 1 for each spin, with U = 2.3 eV on Co: Co, majority 1.00 × 2, 0.99 × 3 and minority 0.42 × 3, 0.33 × 2.", "The band gap is direct, at Γ. Both edges of the gap belong to the minority spin."]}, "run_times": {"relaxation_and_ground_state": ["The learned potential PET-OMat, first guess at the structure, which DFT may not use (33 atoms): 9 s on 4 vCPUs (AMD EPYC).", "r²SCAN+U single point, 4 runs (33 atoms, spin-polarised): from 32 s (3×3×3 k-mesh, light settings) to 41 s (3×3×3 k-mesh) on 4 vCPUs (AMD EPYC), summing to 2.5 min.", "r²SCAN+U single point, 2 runs (66 atoms, 16 k-points, spin-polarised, light settings): 22 to 38 s each on 16 vCPUs (AMD EPYC).", "r²SCAN+U relaxation, 4 runs (spin-polarised): from 24 s (33 atoms, 5×5×5 k-mesh, 2 steps) to 2.1 min (66 atoms, 64 k-points, 2 steps) on 16 vCPUs (AMD EPYC), summing to 3.6 min.", "r²SCAN+U single point (33 atoms, 3×3×3 k-mesh, light settings): 44 s on 4 vCPUs (AMD EPYC).", "r²SCAN+U single point with band energies, 3 runs (33 atoms, spin-polarised): from 27 s (3×3×3 k-mesh, bands at 11 k-points) to 63 s (128 k-points, bands at 25 k-points) on 16 vCPUs (AMD EPYC), summing to 2.1 min.", "r²SCAN+U+SOC single point with band energies (33 atoms, 3×3×3 k-mesh, bands at 11 k-points): 50 s on 16 vCPUs (AMD EPYC).", "Together these used 2.2 vCPU-hours."]}}